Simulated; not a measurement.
{"material": "amorphous Si₄O₅N₂", "defect": "Br in place of O", "method": "These results are calculated by density functional theory, in the hybrid HSE06 unless a key names another functional. The film is modelled by 6 periodic cells, with no surface, which were chosen from 32 for a low energy, a wide gap and few dangling bonds. First learned NEP potentials quenched them from the melt at about 4 K/ps and a chosen density, with springs against gas molecules, and the learned PET-MAD-S 1.6 annealed those. r²SCAN then aged each by keeping whichever of over 100 local disturbances lowered it, and r²SCAN+rVV10 relaxed it to zero stress. Plain r²SCAN then relaxed its atoms once more. Each site is a random O atom of a cell. The film only relaxes about the defect, and isn't melted or annealed with it, so an impurity that was there during growth may be bonded otherwise. Our plane-wave PAW DFT code relaxed each charge at fixed volume and spin, first in r²SCAN (500 eV) from distorted starts and from the neighbouring charges' structures, and then in HSE06 (450 eV) from the best of those, at the k-point (¼, ¼, ¼), with Γ too for the band edges. Spin–orbit coupling and zero-point motion are left out. Charged cells have Kumagai and Oba's correction, and vertical levels that of Gake et al., both in our own code, with the film's dielectric constants from perturbation theory in r²SCAN, at Γ in one to three of its cells.", "known_error": "In our tests, mostly on vacancies, H and main-group guests in oxides and nitrides, a site's thermodynamic level in HSE06 moved by 0.05 eV in VASP at the same structures (root mean square), by 0.2 in a cell four times as large, and by 0.2 with 60% more starts, which moved a mean of six sites by 0.1. Most hardly moved, and a few by 1 eV or more. Those starts moved HSE06's vertical levels by 0.4 eV, and formation energies in both HSE06 and r²SCAN by 0.2, apart from two sites in Si₃N₄. Where we compared them, HSE06's gaps of such cells lay from about 1.5 eV under measured ones (SiO₂ and AlN) to about 1 over (Nb₂O₅), so whether a level near an edge is in a real film's gap isn't settled.", "check_against_measurements": "We found no measured level of an identified defect in an amorphous nitride. In HSE06, eleven vertical levels in amorphous oxides were 0.9 eV from measured absorption, photoemission and detrapping energies (root mean square), which misses our bar of 0.6, though an absorption also has the attraction that these leave out. The error in a change was 1.2 eV, against 2.1 for predicting none. HSE06's thermodynamic levels in two silicate glasses failed against redox potentials in melts: under 80% of pairs were in order, and changes were worse than predicting none. A melt compensates each charge and these cells don't, and the errors follow the defect's charge, by about 1 eV for each unit.", "warnings": ["Some of these results are doubtful; see the notes after them."], "definitions": "A level is the Fermi level at which two relaxed charges are equal in energy, whatever barrier lies between them. A vertical level keeps the atoms of its first charge, and has no attraction between electron and hole. Each method's edges are its own highest filled and lowest empty levels of the same cell with nothing added. They can be tail states, and they and the film's own traps can lie on the miscoordinated atoms that a fast quench leaves. U is the level at which a charge gains an electron less that at which it loses one. It is given only at sites where every carrier is on or beside the defect, so its mean needn't be the difference of the mean levels. A carrier counts as spread if under about half of it lies in a sphere of 15 atoms' volume. So small a cell can't hold a shallow, hydrogen-like state. A state with no unpaired electron is spin-restricted. Each method has its own state of each charge, which is the lowest that it found, except that one with a spread carrier has to be 0.7 eV lower to count, and one with a carrier trapped elsewhere 0.5 eV. Charges that weren't tried can be lower, as the film itself can trap further carriers. A bond is any contact within 0.45 Å of the covalent radii's sum that no third atom bridges at over 80°. Formation energies have the Fermi level at the method's own valence edge, and exchange atoms with solid Br₂ and O₂ molecules. They leave out what the glass itself gained, where undoing the defect shows a gain. An atom's spin or share is that in its Voronoi cell.", "charges_tried": ["+1", "0", "−1"], "site": "5 of 6", "place_angstrom": [7.29, 8.11, 3.23], "bonds_of_the_O_that_was_there_in_r2scan": "Si at 1.61, Si at 1.65 Å", "the_host_cells_atoms_by_number_of_bonds_in_r2scan": {"N": {"2": 1, "3": 19}, "O": {"2": 49, "3": 1}, "Si": {"4": 40}}, "structure_before_relaxing_made_from_the_r2scan_host": {"lattice_angstrom": [[11.436, -0.091, 0.064], [-0.092, 11.406, 0.148], [0.065, 0.148, 11.152]], "positions_angstrom": {"N1": [10.45, 8.49, 7.92], "N2": [9.74, 11.21, 1.17], "N3": [2.96, 6.52, 1.05], "N4": [5.6, 7.33, 1.32], "N5": [2.16, 5.39, 9.82], "N6": [3.51, 3.82, 0.92], "N7": [4.33, 5.38, 3.16], "N8": [11.22, 1.05, 9.98], "N9": [2.45, 9.31, 1.1], "N10": [0.33, 5.61, 5.06], "N11": [7.03, 7.51, 9.93], "N12": [4.31, 1.19, 1.29], "N13": [8.2, 6.93, 7.5], "N14": [7.2, 0.73, 1.1], "N15": [5.28, 9.98, 1.99], "N16": [6.26, 11.31, 6.02], "N17": [2.19, 2.65, 9.19], "N18": [9.1, 6.66, 4.91], "N19": [1.09, 6.95, 7.54], "N20": [9.8, 6.37, 9.81], "O21": [4.19, 5.6, 5.84], "O22": [6.23, 3.07, 0.58], "O23": [2.22, 8.06, 9.94], "O24": [4.86, 5.73, 10.52], "O25": [0.94, 4.33, 7.57], "O26": [6.69, 2.39, 7.07], "O27": [11.41, 8.08, 5.4], "O28": [8.11, 5.45, 2.86], "O29": [5.93, 6.0, 7.82], "O30": [3.61, 6.83, 8.09], "O31": [10.62, 11.05, 7.28], "O32": [7.74, 1.95, 4.75], "O33": [1.38, 9.65, 6.94], "O34": [5.77, 0.77, 3.4], "O35": [5.89, 3.79, 4.95], "O36": [8.21, 4.31, 6.11], "O37": [3.22, 10.98, 3.24], "O38": [0.96, 0.05, 1.4], "O39": [11.27, 3.72, 9.96], "O40": [10.38, 4.05, 3.48], "O41": [2.35, 0.18, 10.29], "O42": [8.47, 3.08, 1.95], "O43": [10.83, 7.11, 2.96], "O44": [11.01, 2.24, 1.1], "O45": [3.73, 8.16, 3.11], "O46": [1.71, 4.38, 3.02], "O47": [0.44, 7.33, 0.61], "O48": [10.23, 5.76, 7.17], "O49": [0.22, 10.03, 10.8], "O50": [4.71, 2.51, 9.94], "O51": [1.6, 0.58, 7.84], "O52": [6.08, 8.7, 7.55], "O53": [3.87, 2.71, 3.37], "O54": [4.31, 1.54, 7.54], "O55": [10.2, 5.16, 1.26], "O56": [7.99, 11.05, 3.52], "O57": [0.58, 2.87, 4.9], "O58": [8.27, 10.01, 7.29], "O59": [7.67, 9.54, 1.24], "O60": [1.11, 0.33, 5.26], "O61": [4.05, 4.14, 7.96], "O62": [9.16, 7.47, 0.86], "O63": [9.38, 10.39, 9.61], "O64": [6.46, 6.28, 4.73], "O65": [7.49, 5.68, 11.44], "O66": [6.15, 11.28, 8.44], "O67": [10.83, 0.9, 3.4], "O68": [8.9, 2.52, 10.7], "O69": [1.83, 1.58, 3.05], "Si70": [0.71, 1.43, 4.19], "Si71": [5.82, 1.01, 7.18], "Si72": [3.29, 4.06, 2.65], "Si73": [7.16, 3.13, 5.7], "Si74": [1.98, 7.77, 0.42], "Si75": [6.14, 6.56, 11.08], "Si76": [6.46, 8.71, 1.93], "Si77": [10.53, 6.76, 1.38], "Si78": [0.43, 4.24, 4.03], "Si79": [8.2, 10.95, 1.85], "Si80": [5.21, 5.24, 4.64], "Si81": [10.77, 6.86, 4.54], "Si82": [9.67, 10.0, 8.05], "Si83": [0.43, 5.59, 6.76], "Si84": [7.76, 6.69, 3.84], "Si85": [3.83, 2.69, 8.61], "Si86": [10.4, 10.98, 10.72], "Si87": [9.7, 7.01, 8.34], "Si88": [2.21, 6.85, 8.86], "Si89": [10.54, 2.49, 10.7], "Si90": [0.77, 11.15, 6.87], "Si91": [4.67, 2.62, 0.38], "Si92": [5.69, 0.29, 1.81], "Si93": [3.62, 9.64, 2.38], "Si94": [8.71, 5.83, 6.33], "Si95": [0.4, 8.38, 6.9], "Si96": [3.38, 1.22, 2.77], "Si97": [1.27, 4.06, 9.17], "Si98": [7.68, 2.35, 0.74], "Si99": [6.68, 10.19, 7.3], "Si100": [4.44, 5.62, 7.44], "Si101": [7.05, 0.5, 4.37], "Si102": [8.53, 6.79, 10.74], "Si103": [6.75, 7.35, 8.24], "Si104": [4.18, 6.84, 2.22], "Si105": [1.48, 10.52, 0.4], "Si106": [1.43, 1.13, 9.33], "Si107": [9.27, 4.42, 2.36], "Si108": [3.35, 5.38, 11.11], "Si109": [11.04, 0.76, 1.8], "Br110": [7.29, 8.11, 3.23]}}, "gap_in_hse06_ev": 5.08, "gap_in_r2scan_ev": 4.14, "levels": [{"charges": "+1/0", "above_valence_edge_in_hse06_ev": 2.33, "below_conduction_edge_in_hse06_ev": 2.75, "above_valence_edge_in_r2scan_ev": 1.61, "notes_on_hse06": ["Here a carrier lies mainly on the film's atoms beyond the defect's first neighbours at charge 0, in a trap that the film has anyway or that the defect made."]}, {"charges": "0/−1", "above_valence_edge_in_hse06_ev": 2.71, "below_conduction_edge_in_hse06_ev": 2.38, "above_valence_edge_in_r2scan_ev": 2.11, "notes_on_hse06": ["Here a carrier lies mainly on the film's atoms beyond the defect's first neighbours at charge 0 and −1, in a trap that the film has anyway or that the defect made."]}], "states_in_hse06": [{"charge": "+1", "unpaired_electrons": 0, "lowest_of_the_charges_tried_at_fermi_levels": "below 2.33 eV", "formation_energy_in_r2scan_ev": 3.73, "correction_included_in_hse06_ev": 0.45, "bonds_of_the_added_Br": "Si at 2.23, Si at 2.47 Å", "unpaired_electrons_tried_in_either_method": [0], "starts": {"HSE06": 1, "r²SCAN": 7}, "largest_force_ev_per_angstrom": 0.016, "relaxed_positions_of_atoms_that_moved_over_0.15_angstrom": {"N15": [5.15, 10.09, 1.77], "N18": [9.2, 6.39, 5.05], "N20": [9.86, 6.48, 9.92], "O36": [8.17, 4.22, 6.26], "O48": [10.3, 5.66, 7.32], "O56": [7.97, 11.19, 3.42], "Si76": [6.3, 8.88, 1.64], "Si84": [7.89, 6.37, 4.0], "Si94": [8.79, 5.67, 6.52], "Br110": [7.54, 8.56, 3.76]}}, {"charge": "0", "unpaired_electrons": 1, "carriers": "some trapped elsewhere in the film", "lowest_of_the_charges_tried_at_fermi_levels": "above 2.33 eV and below 2.71 eV", "formation_energy_in_r2scan_ev": 5.34, "bonds_of_the_added_Br": "Si at 2.26 Å", "atoms_with_most_spin": [{"atom": "Si84", "spin": 0.64, "from_the_added_atom_angstrom": 3.0, "bonds": "O at 1.61, O at 1.64, N at 1.73 Å"}], "other_minima": [{"uncorrected_energy_over_this_in_hse06_ev": 0.46, "unpaired_electrons": 1}], "unpaired_electrons_tried_in_either_method": [1], "starts": {"HSE06": 3, "r²SCAN": 15}, "largest_force_ev_per_angstrom": 0.021, "relaxed_positions_of_atoms_that_moved_over_0.15_angstrom": {"N15": [5.09, 10.06, 1.64], "O21": [4.26, 5.79, 5.84], "O28": [8.18, 5.02, 2.99], "O35": [5.75, 3.8, 5.09], "O40": [10.52, 3.86, 3.44], "O41": [2.3, 0.1, 10.15], "O42": [8.6, 2.84, 1.88], "O45": [3.63, 8.24, 3.02], "O50": [4.74, 2.68, 9.91], "O51": [1.57, 0.66, 7.71], "O56": [8.09, 11.25, 3.55], "O59": [7.67, 9.45, 1.61], "O60": [1.12, 0.22, 5.15], "O64": [6.58, 6.14, 4.64], "Si76": [6.23, 8.85, 2.01], "Si84": [7.91, 6.43, 3.72], "Si93": [3.51, 9.69, 2.25], "Si107": [9.38, 4.17, 2.35], "Br110": [6.3, 8.89, 4.27]}}, {"charge": "−1", "unpaired_electrons": 0, "carriers": "some trapped elsewhere in the film", "lowest_of_the_charges_tried_at_fermi_levels": "above 2.71 eV", "formation_energy_in_r2scan_ev": 7.45, "correction_included_in_hse06_ev": 0.25, "bonds_of_the_added_Br": "Si at 2.35 Å", "shortest_new_or_shortened_unbridged_contacts_between_the_films_cations": ["Si76–Si84 at 2.55 Å"], "trapped_pairs": [{"what": "a pair of electrons", "mainly_on": [{"atom": "Si84", "share": 0.31, "from_the_added_atom_angstrom": 3.1, "bonds": "O at 1.65, O at 1.68, N at 1.80, Si at 2.55 Å"}, {"atom": "Br110", "share": 0.17}, {"atom": "Si76", "share": 0.11, "from_the_added_atom_angstrom": 2.3, "bonds": "O at 1.65, N at 1.80, N at 1.89, Br at 2.35, Si at 2.55 Å"}, {"atom": "N4", "share": 0.11, "from_the_added_atom_angstrom": 3.6, "bonds": "Si at 1.73, Si at 1.73, Si at 1.80 Å"}]}], "unpaired_electrons_tried_in_either_method": [0, 2], "starts": {"HSE06": 1, "r²SCAN": 23}, "largest_force_ev_per_angstrom": 0.032, "relaxed_positions_of_atoms_that_moved_over_0.15_angstrom": {"N13": [8.12, 7.05, 7.46], "N15": [5.28, 9.9, 1.84], "N16": [6.27, 11.5, 6.14], "O21": [4.22, 5.81, 5.83], "O26": [6.71, 2.54, 7.19], "O28": [8.17, 5.26, 2.89], "O32": [7.6, 2.09, 4.78], "O35": [5.72, 3.84, 5.11], "O42": [8.55, 2.95, 1.92], "O45": [3.58, 8.15, 3.05], "O48": [10.13, 5.85, 7.1], "O52": [6.05, 8.86, 7.74], "O56": [8.12, 11.29, 3.68], "O59": [7.8, 9.43, 1.85], "O64": [6.54, 6.19, 4.61], "O66": [6.17, 11.43, 8.54], "Si71": [5.85, 1.16, 7.29], "Si73": [7.07, 3.25, 5.77], "Si76": [6.5, 8.56, 2.36], "Si79": [8.26, 10.95, 2.05], "Si84": [7.75, 6.7, 3.57], "Si94": [8.58, 5.98, 6.23], "Si99": [6.67, 10.33, 7.4], "Br110": [5.97, 9.02, 4.6]}}], "notes_on_the_results": {"warnings": ["HSE06 often shares a hole between two O in silica, as at five of our six sites of Al there, where spin resonance finds it on one."]}}